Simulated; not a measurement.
{"formula": "Fe4TeSe3", "space_group": "Amm2", "property": "band gap", "method": {"name": "HSE06, without phonons or spin–orbit coupling, but for the values that name the coupling", "program": "The DFT code for HSE06 without symmetry, with its own PAW data, and the DFT code for the rest", "known_error": "In our tests on 44 magnetic insulators of 3d metals, HSE06 missed the measured gap, mostly an edge of absorption, by 0.7 eV on average, and was usually too wide."}, "notes": ["Whether the gap is direct is judged in the zone of the magnetic cell, which is twice as large as the crystal's primitive cell and folds its bands.", "HSE06 can open a false gap in a magnetic chalcogenide, pnictide or intermetallic compound of V, Cr, Fe, Co or Ni that is really a metal, or make a real gap far too wide: in one of our tests three times the measured one.", "That is with the moments along c, and is only an estimate, since a magnet's band edges may be other states in the two methods.", "The remaining notes are on the crystal's structure and ground state.", "In square sheets of Fe in tetrahedra, r²SCAN gives moments that are too large, and often a gap. Real crystals with such sheets are mostly metals, with smaller moments or, as in FeSe and LiFeAs, no magnetic order.", "r²SCAN+rVV10 can choose the wrong magnetic order, or give one to a crystal that really has none."], "caution": "The crystal's structure or ground state is in some doubt; see the notes after the results.", "structure": {"cell": {"a": 3.939, "b": 7.865, "c": 11.464}, "sites": [["Fe", "2a", 0, 0, -0.0022], ["Fe", "2a", 0, 0, 0.5], ["Fe", "4e", 0.5, 0.2519, 0.4993], ["Te", "2b", 0.5, 0, 0.3523], ["Se", "2b", 0.5, 0, 0.8735], ["Se", "4d", 0, 0.2496, 0.6232]], "relaxed_in": "r²SCAN+rVV10", "starting_structure": "a calculated one from the Materials Project"}, "values": {"band_gap_eV": 1.89, "gap_type": "indirect, but nearly direct", "least_direct_gap_eV": 1.91, "band_gap_with_spin_orbit_eV": 1.88}, "ground_state": {"method": "r²SCAN+rVV10", "program": "dft", "energy_above_hull_meV_per_atom": 3, "band_gap_eV": 0.59, "band_gap_with_spin_orbit_eV": 0.58, "magnetic_order": "antiferromagnetic"}, "notes_on_the_results": {"notes": ["HSE06 was run without symmetry, from five starts, in each of which it was first converged with the atoms moved at random by about 0.03 Å in each coordinate.", "Four of them reached the state that is given.", "That state lies 9.7 meV per atom below the one that HSE06 reaches from the usual start, with symmetry, on the same structure.", "Further starts, or a larger cell, might reach a lower state.", "The structure wasn't relaxed in HSE06's state, and any distortion would change the gap.", "If that state has less symmetry than the structure, an edge may lie at only some of the k-points that the structure makes equivalent.", "The gap with spin–orbit coupling is HSE06's, less the 0.01 eV that the coupling takes from the gap in r²SCAN+rVV10 on this structure.", "The remaining notes are on the crystal's structure and ground state.", "In its magnetic order, a distortion strains the crystal by up to 2.8% and shifts atoms by up to 0.02 Å, which is averaged out in the structure that is given."]}, "run_times": {"this_property": ["HSE06 single point with band energies (16 atoms, 3×3×3 k-mesh, bands at 6 k-points, spin-polarised): 2.4 min on 16 vCPUs (AMD EPYC).", "HSE06 single point with band energies (16 atoms, 3×3×3 k-mesh, spin-polarised, from the usual start, bands at 6 k-points): 12 min on 16 vCPUs (Intel Xeon).", "HSE06 search for a lower state (16 atoms, 3×3×3 k-mesh, spin-polarised, without symmetry, with all 5 starts and their SCFs on moved atoms, bands at 8 k-points): 36 min on 16 vCPUs (Intel Xeon).", "Together these used 13 vCPU-hours."]}}